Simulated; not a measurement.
{"material": "amorphous Al₀.₅Si₀.₅O₁.₀₇N₀.₄₆ on Ga₂AsP", "family": "amorphous insulators on silicon, germanium and other cubic channels", "design": {"channel": "Ga2AsP", "host": "Si", "guest": "Al", "share": 0.5, "nitrogen": 0.3}, "what": "one cell of amorphous Al₀.₅Si₀.₅O₁.₀₇N₀.₄₆", "formula": "Al25N23O53Si25", "method": "Quenched from the melt with the learned potential PET-MAD, which also gave the vibrations, and relaxed with its cell in r²SCAN (our DFT code). The gap with vibrations is from one snapshot, so its difference from the gap at rest is noisy. A gap is at Γ. It passes over one filled level for every 20 anions, and up to as many empty ones that are spread over fewer than ten atoms. The optical permittivity is from r²SCAN in VASP.", "check_against_measurements": {"summary": "This method failed its check, against internal photoemission from one group on 12 channels and photoemission from seven groups on silicon. Between channels, a change in the insulator's conduction edge over the channel's valence edge was 0.68 eV off (root mean square), where 0.5 was allowed and predicting no change gives 0.70. A change of insulator was 0.69 eV off for electrons, against 0.64, and 0.87 for holes, against 0.92. Without silica, both were about twice as far off as predicting no change. Against internal photoemission, the conduction edges of insulators other than silica lay 0.5 eV too low on silicon, on average, and 0.5 eV too high on germanium. Barriers for holes were 0.7 eV too high on average, and Al₂O₃'s and HfO₂'s on silicon 0.9 to 2.3 eV too high. Nine of the alloy channels weren't compared, SiGe among them. The channel's gap, which the barrier for electrons subtracts, is unchecked, as are the density, the permittivity and the bonds.", "properties": {}}, "caveats": ["By our own rule, a cell is partly crystallised if its cations' strongest Bragg peak is over half a perfect crystal's. Glassy ones have 0.15 to 0.4 of it, and some lie between.", "The hybrid's gaps of these glasses can miss those of real films by about 2 eV either way. Silica's is 9.9 eV against a measured 8.9 (Afanas'ev and Stesmans, 2000)."], "quench_ps": 13.8, "partly_crystallised": false, "density_g_cm3": 2.598, "optical_permittivity_zz": 2.776, "gap_ev": {"r2scan": 4.121, "hse06": 5.069, "dielectric_dependent_pbe0": 6.809, "dielectric_dependent_pbe0_with_vibrations": 6.373}, "cations": {"Al": {"anions_around": 4.16, "median_bond_angstrom": 1.822}, "Si": {"anions_around": 3.96, "median_bond_angstrom": 1.674}}, "largest_force_left_ev_angstrom": 0.042, "structure_from_learned_potential": {"lattice_angstrom": [[11.793, 0.0, 0.0], [0.0, 11.793, 0.0], [0.0, 0.0, 11.793]], "sites_fractional": [["Si", 0.7127, 0.8195, 0.0649], ["N", 0.0653, 0.6812, 0.0565], ["O", 0.8923, 0.0975, 0.1168], ["O", 0.6578, 0.7246, 0.6589], ["O", 0.4215, 0.4397, 0.768], ["Al", 0.1312, 0.9465, 0.1675], ["O", 0.0046, 0.8386, 0.4302], ["Si", 0.2276, 0.6495, 0.5839], ["O", 0.6479, 0.5472, 0.9378], ["Al", 0.5102, 0.4124, 0.6575], ["Si", 0.5094, 0.8181, 0.4151], ["N", 0.3186, 0.652, 0.7052], ["O", 0.3784, 0.9164, 0.0821], ["Al", 0.4069, 0.3944, 0.4076], ["O", 0.6353, 0.0994, 0.8425], ["Al", 0.9322, 0.3197, 0.8362], ["Al", 0.2818, 0.9194, 0.978], ["N", 0.2584, 0.8086, 0.8748], ["Al", 0.4327, 0.5995, 0.4524], ["Al", 0.4414, 0.9504, 0.2049], ["Al", 0.3962, 0.2877, 0.0293], ["Al", 0.2049, 0.3549, 0.1449], ["N", 0.8343, 0.7462, 0.028], ["Si", 0.9952, 0.7294, 0.5139], ["Si", 0.5266, 0.1783, 0.8009], ["O", 0.0306, 0.3173, 0.1485], ["O", 0.1364, 0.4828, 0.1049], ["Al", 0.3455, 0.0052, 0.4448], ["Si", 0.1596, 0.6129, 0.1455], ["O", 0.9963, 0.7946, 0.8467], ["Al", 0.1859, 0.1457, 0.002], ["O", 0.111, 0.6289, 0.2777], ["O", 0.602, 0.7556, 0.0114], ["O", 0.9023, 0.7664, 0.6187], ["N", 0.0453, 0.9731, 0.6869], ["O", 0.205, 0.3184, 0.7655], ["O", 0.4377, 0.0733, 0.7634], ["Si", 0.125, 0.254, 0.6761], ["Al", 0.0288, 0.8207, 0.7029], ["O", 0.7912, 0.0185, 0.2959], ["Si", 0.5483, 0.6304, 0.9808], ["N", 0.1983, 0.2485, 0.2626], ["O", 0.2638, 0.0573, 0.9109], ["Si", 0.9096, 0.075, 0.2538], ["Si", 0.3694, 0.7495, 0.8055], ["N", 0.2969, 0.6408, 0.1807], ["O", 0.3597, 0.4133, 0.128], ["N", 0.6668, 0.1549, 0.5042], ["N", 0.4388, 0.6452, 0.8841], ["O", 0.4456, 0.5139, 0.3131], ["O", 0.576, 0.0048, 0.208], ["N", 0.2969, 0.6732, 0.4556], ["Al", 0.7829, 0.5246, 0.8897], ["Si", 0.7699, 0.4253, 0.6631], ["O", 0.6019, 0.9456, 0.6407], ["O", 0.5439, 0.6918, 0.4432], ["O", 0.2852, 0.9541, 0.6742], ["O", 0.2664, 0.4091, 0.3952], ["O", 0.8932, 0.278, 0.9767], ["N", 0.0158, 0.4267, 0.3746], ["Si", 0.7288, 0.0049, 0.8865], ["N", 0.5321, 0.2558, 0.6747], ["Si", 0.4016, 0.539, 0.1801], ["Al", 0.9085, 0.4675, 0.4917], ["Si", 0.9246, 0.6453, 0.0791], ["O", 0.1978, 0.1336, 0.6669], ["Si", 0.1909, 0.3808, 0.8881], ["O", 0.1022, 0.3046, 0.5557], ["N", 0.8224, 0.3413, 0.5528], ["Al", 0.2847, 0.735, 0.3127], ["O", 0.1885, 0.8564, 0.2845], ["O", 0.4505, 0.4742, 0.5313], ["N", 0.6241, 0.9032, 0.4015], ["O", 0.1375, 0.8984, 0.0309], ["N", 0.1121, 0.7385, 0.6019], ["N", 0.8175, 0.4046, 0.7947], ["O", 0.8215, 0.6471, 0.8076], ["Si", 0.1631, 0.9968, 0.612], ["O", 0.0053, 0.2219, 0.7443], ["Al", 0.4442, 0.9579, 0.6455], ["Al", 0.1153, 0.7778, 0.943], ["Al", 0.2926, 0.0714, 0.7707], ["Si", 0.9956, 0.5667, 0.3188], ["O", 0.7107, 0.8288, 0.2013], ["N", 0.4582, 0.0743, 0.5297], ["O", 0.3503, 0.0463, 0.2982], ["Al", 0.793, 0.6697, 0.6618], ["Si", 0.6259, 0.8373, 0.7249], ["O", 0.7131, 0.9514, 0.015], ["Al", 0.9387, 0.0769, 0.7363], ["O", 0.2493, 0.5036, 0.8833], ["O", 0.933, 0.1896, 0.3267], ["Al", 0.9826, 0.4006, 0.0405], ["O", 0.2108, 0.0708, 0.1314], ["O", 0.9129, 0.587, 0.2071], ["O", 0.0513, 0.1299, 0.9596], ["Al", 0.1513, 0.4239, 0.4767], ["Si", 0.6783, 0.9425, 0.2737], ["O", 0.4761, 0.8376, 0.7546], ["Al", 0.0425, 0.2849, 0.293], ["O", 0.4757, 0.2453, 0.9104], ["N", 0.7332, 0.8765, 0.813], ["Si", 0.9198, 0.1383, 0.9901], ["O", 0.8919, 0.5216, 0.0063], ["O", 0.4171, 0.8757, 0.5071], ["Si", 0.5291, 0.2008, 0.5385], ["O", 0.1668, 0.5243, 0.5818], ["Si", 0.0961, 0.9237, 0.3759], ["O", 0.423, 0.8264, 0.3004], ["O", 0.4848, 0.277, 0.435], ["O", 0.5063, 0.576, 0.1014], ["Al", 0.8459, 0.7775, 0.8759], ["N", 0.9443, 0.618, 0.4412], ["N", 0.0267, 0.9914, 0.2692], ["Si", 0.3572, 0.5498, 0.806], ["Al", 0.614, 0.0111, 0.506], ["O", 0.8372, 0.5384, 0.6084], ["O", 0.857, 0.1121, 0.6167], ["O", 0.0518, 0.3951, 0.9009], ["Si", 0.7888, 0.2042, 0.548], ["O", 0.3928, 0.1893, 0.1396], ["N", 0.2379, 0.2924, 0.9943], ["N", 0.8591, 0.0702, 0.8755], ["N", 0.1862, 0.9894, 0.4716], ["O", 0.6435, 0.4704, 0.6621], ["Si", 0.2898, 0.1504, 0.2216]]}, "structure_after_r2scan": {"lattice_angstrom": [[11.58, 0.074, -0.124], [0.074, 12.054, 0.129], [-0.124, 0.129, 11.667]], "sites_fractional": [["Si", 0.7167, 0.8175, 0.0687], ["N", 0.0698, 0.6769, 0.0522], ["O", 0.8813, 0.1069, 0.1183], ["O", 0.6547, 0.7294, 0.6596], ["O", 0.4265, 0.4423, 0.7775], ["Al", 0.1325, 0.9495, 0.1637], ["O", 0.0001, 0.8362, 0.422], ["Si", 0.229, 0.6506, 0.5822], ["O", 0.6534, 0.5527, 0.9381], ["Al", 0.5025, 0.4069, 0.6605], ["Si", 0.512, 0.8161, 0.4205], ["N", 0.3209, 0.6531, 0.7067], ["O", 0.3777, 0.9144, 0.081], ["Al", 0.3972, 0.3988, 0.4061], ["O", 0.6358, 0.0966, 0.8464], ["Al", 0.9325, 0.321, 0.8333], ["Al", 0.2797, 0.9204, 0.9739], ["N", 0.2584, 0.811, 0.8724], ["Al", 0.4375, 0.598, 0.4558], ["Al", 0.4419, 0.945, 0.2056], ["Al", 0.4023, 0.2861, 0.0356], ["Al", 0.2093, 0.3537, 0.1546], ["N", 0.8367, 0.7447, 0.0268], ["Si", 0.9932, 0.7289, 0.5086], ["Si", 0.5253, 0.1758, 0.8042], ["O", 0.031, 0.3195, 0.1522], ["O", 0.1401, 0.4796, 0.1073], ["Al", 0.3433, 0.9998, 0.4461], ["Si", 0.1636, 0.6073, 0.1444], ["O", 0.9971, 0.794, 0.8425], ["Al", 0.1899, 0.1491, 0.0024], ["O", 0.1143, 0.6241, 0.2766], ["O", 0.6024, 0.7543, 0.0189], ["O", 0.8989, 0.7659, 0.6118], ["N", 0.0407, 0.9725, 0.6836], ["O", 0.2106, 0.3119, 0.7684], ["O", 0.4379, 0.0719, 0.7662], ["Si", 0.1259, 0.2549, 0.6758], ["Al", 0.0273, 0.8214, 0.6974], ["O", 0.7919, 0.0189, 0.3016], ["Si", 0.5532, 0.6311, 0.9862], ["N", 0.2011, 0.2421, 0.2695], ["O", 0.2599, 0.0584, 0.9094], ["Si", 0.9078, 0.0781, 0.2549], ["Si", 0.3697, 0.749, 0.8071], ["N", 0.3024, 0.6378, 0.1794], ["O", 0.3677, 0.4113, 0.1346], ["N", 0.6595, 0.1587, 0.5012], ["N", 0.439, 0.6456, 0.8899], ["O", 0.4524, 0.5139, 0.3184], ["O", 0.5776, 0.9988, 0.206], ["N", 0.3004, 0.6739, 0.4551], ["Al", 0.7864, 0.5264, 0.8845], ["Si", 0.7646, 0.4283, 0.6569], ["O", 0.6031, 0.9485, 0.6425], ["O", 0.5481, 0.6908, 0.4486], ["O", 0.2837, 0.9573, 0.6747], ["O", 0.2552, 0.4212, 0.3776], ["O", 0.8907, 0.2803, 0.9739], ["N", 0.0099, 0.4272, 0.3736], ["Si", 0.7319, 0.0019, 0.8882], ["N", 0.5243, 0.2532, 0.6759], ["Si", 0.4079, 0.5366, 0.1823], ["Al", 0.9012, 0.4709, 0.4866], ["Si", 0.9276, 0.6423, 0.0754], ["O", 0.1933, 0.1338, 0.6616], ["Si", 0.1953, 0.3793, 0.8883], ["O", 0.107, 0.312, 0.5553], ["N", 0.8169, 0.3453, 0.548], ["Al", 0.2865, 0.733, 0.3094], ["O", 0.1876, 0.8544, 0.2822], ["O", 0.4373, 0.4711, 0.5342], ["N", 0.6257, 0.9028, 0.4066], ["O", 0.1352, 0.8978, 0.0286], ["N", 0.1121, 0.7388, 0.599], ["N", 0.8185, 0.4101, 0.7894], ["O", 0.8238, 0.648, 0.8034], ["Si", 0.1586, 0.9983, 0.6094], ["O", 0.0054, 0.2236, 0.7435], ["Al", 0.4441, 0.9596, 0.6489], ["Al", 0.1171, 0.7782, 0.9427], ["Al", 0.2909, 0.0726, 0.7689], ["Si", 0.9961, 0.5658, 0.317], ["O", 0.7199, 0.8285, 0.2069], ["N", 0.4535, 0.0734, 0.5303], ["O", 0.3526, 0.0384, 0.2988], ["Al", 0.7909, 0.671, 0.6561], ["Si", 0.6265, 0.8394, 0.7259], ["O", 0.7162, 0.9466, 0.0169], ["Al", 0.9381, 0.0783, 0.7365], ["O", 0.2488, 0.5014, 0.8814], ["O", 0.9332, 0.1877, 0.3307], ["Al", 0.986, 0.4008, 0.0392], ["O", 0.214, 0.0714, 0.1316], ["O", 0.911, 0.5877, 0.2044], ["O", 0.0508, 0.1349, 0.9666], ["Al", 0.1488, 0.4311, 0.4742], ["Si", 0.6822, 0.9392, 0.277], ["O", 0.4771, 0.8382, 0.758], ["Al", 0.0422, 0.2832, 0.2977], ["O", 0.4773, 0.2415, 0.9147], ["N", 0.7365, 0.8774, 0.8138], ["Si", 0.9163, 0.1433, 0.9909], ["O", 0.8962, 0.5218, 0.003], ["O", 0.4197, 0.8752, 0.5108], ["Si", 0.5191, 0.1998, 0.5386], ["O", 0.1711, 0.5267, 0.58], ["Si", 0.0934, 0.9205, 0.3715], ["O", 0.4257, 0.8225, 0.3013], ["O", 0.4663, 0.2772, 0.4367], ["O", 0.5164, 0.5709, 0.1066], ["Al", 0.8472, 0.7747, 0.8732], ["N", 0.9465, 0.6174, 0.4392], ["N", 0.026, 0.9933, 0.2635], ["Si", 0.3601, 0.5515, 0.8097], ["Al", 0.6117, 0.0146, 0.5048], ["O", 0.8263, 0.5416, 0.5993], ["O", 0.8569, 0.12, 0.6142], ["O", 0.0538, 0.393, 0.8988], ["Si", 0.7839, 0.2102, 0.5435], ["O", 0.3977, 0.1889, 0.1473], ["N", 0.2421, 0.2934, 0.9995], ["N", 0.8606, 0.0706, 0.8766], ["N", 0.1824, 0.9861, 0.4691], ["O", 0.6346, 0.4679, 0.6557], ["Si", 0.2926, 0.1467, 0.2257]]}, "run_times": ["r²SCAN and HSE06 on the channel's crystal in our DFT code (8 atoms): 49 s on 16 vCPUs (AMD EPYC).", "melt, quench and vibrations of the glass with PET-MAD, 6 runs (126 atoms): 1,967 to 2,327 s each on 4 vCPUs (Intel Xeon).", "r²SCAN relaxation of the glass in our DFT code, 6 runs (126 atoms): 115 to 253 s each on 16 vCPUs (AMD EPYC, Intel Xeon).", "levels of the glass in our DFT code, once with HSE06 and twice with dielectric-dependent PBE0, 6 runs (126 atoms): 173 to 290 s each on 16 vCPUs (AMD EPYC, Intel Xeon).", "melt and quench of the insulator on the channel with PET-MAD, 10 runs (250 atoms): 759 to 1,618 s each on 16 vCPUs (AMD EPYC, Intel Xeon).", "r²SCAN relaxation of the stack in our DFT code, 10 runs (250 atoms): 157 to 371 s each on 16 vCPUs (AMD EPYC, Intel Xeon)."]}